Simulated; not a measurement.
{"formula": "TaRuSb", "space_group": "F-43m", "property": "spin–orbit splittings at the band edges", "method": {"name": "r²SCAN with spin–orbit coupling", "program": "dft", "known_error": "In our tests on 11 semiconductors with no atom heavier than tellurium, r²SCAN's split-off energies were typically 5% under the measured ones (in Carrier and Wei, arXiv:cond-mat/0403409), while its gaps are usually too narrow, and its spin splittings have had only one test against measurement (Sakano et al., arXiv:1205.3005)."}, "notes": ["The bands, and so the gap, were made self-consistent with spin–orbit coupling, with no atom moved.", "Coordinates of k are in the reciprocal axes of the conventional cell."], "caution": "The crystal's structure or ground state is in some doubt; see the notes after the results.", "structure": {"cell": {"a": 6.154}, "sites": [["Ta", "4a", 0, 0, 0], ["Ru", "4c", 0.25, 0.25, 0.25], ["Sb", "4b", 0.5, 0.5, 0.5]], "relaxed_in": "r²SCAN", "starting_structure": "a calculated one from the Materials Project"}, "values": {"r²SCAN_gap_without_the_coupling_eV": 0.86, "r²SCAN_gap_with_the_coupling_eV": 0.83, "valence_top_at": "near k = (0.48, 0.48, 0.48)", "conduction_bottom_at": "X", "valence_spin_splitting_meV": 25, "valence_spin_splitting_coefficient_α_eV_Å": 0.34, "conduction_spin_splitting_meV": 0, "conduction_spin_splitting_coefficient_α_eV_Å": 0.06}, "ground_state": {"method": "r²SCAN", "program": "dft", "energy_above_hull_meV_per_atom": 0, "magnetic_order": "none"}, "notes_on_the_results": {"notes": ["Without the coupling, neither edge is a threefold level that lies clear of the other bands, so no split-off energy is given.", "Spins at the valence edge: the band's two branches lie 25 meV apart. The edge lies 0.037 Å⁻¹ from L, where time reversal makes them meet, and 6.0 meV higher than the band there. Near L they part by 2αk, with a linear coefficient α of 0.34 eV Å along [1 1 1] and next to nothing across it. The two branches carry next to no spin.", "Spins at the conduction edge: the band's two branches lie within 1 meV of each other. Near X they part by 2αk, with a linear coefficient α of 0.06 eV Å across [1 0 0] and next to nothing along it. The spins turn the opposite way to k as k goes round the point, in Dresselhaus's pattern. Their component along any one axis makes up at most 50% of their squared length, with each direction of k weighted by its splitting squared. The points that are equivalent to it, or nearly, have other axes, and over them all the share is 33%.", "The remaining notes are on the crystal's structure and ground state.", "Without spin–orbit coupling, a narrow gap in r²SCAN of a compound of Sb, Te, Hg or Tl can be too wide as well as too narrow."]}, "run_times": {"this_property": ["r²SCAN+SOC single point with band energies (3 atoms, 6×6×6 k-mesh, with a search for the band edges): 12 s on 4 vCPUs (AMD EPYC)."]}}